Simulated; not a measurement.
{"formula": "Pb3Te2S", "space_group": "Immm", "property": "refractive index and optical absorption", "method": {"name": "r²SCAN+rVV10 by independent particles, moved to HSE06's gap, without excitons, local fields, phonons or spin–orbit coupling", "program": "dft", "known_error": "In our test on PbTe, whose gap spin–orbit coupling nearly closes, this method falsely made it a solar cell of 28% efficiency."}, "notes": ["If p, d or f levels of Pb and Te form a band edge, spin–orbit coupling mixes them, which can brighten a weak or forbidden transition, though not one that parity forbids.", "The onsets share the error of HSE06's gap. In our tests on 56 compounds of Tl, Pb or Bi, HSE06 without spin–orbit coupling missed the measured gap by 0.5 eV on average, and was usually too wide.", "Coordinates of k are in the reciprocal axes of the conventional cell.", "The remaining notes are on the crystal's structure and ground state.", "The ground state's two gaps alone don't show whether spin–orbit coupling has inverted the bands.", "Without spin–orbit coupling, the gap in r²SCAN+rVV10 of a compound of Pb, Bi or Po can be far wider than the real one, as it is in PbTe and Bi₂Te₃.", "With spin–orbit coupling a gap in r²SCAN+rVV10 is usually too narrow, unless the bands are inverted, so it needn't be nearer the real one than the gap without."], "caution": "Some of these results are doubtful; see the notes after them.", "structure": {"cell": {"a": 4.445, "b": 6.347, "c": 13.382}, "sites": [["Pb", "2a", 0, 0, 0], ["Pb", "4i", 0, 0, 0.3506], ["Te", "4j", 0.5, 0, 0.1731], ["S", "2d", 0.5, 0, 0.5]], "relaxed_in": "r²SCAN+rVV10", "starting_structure": "a calculated one from the Alexandria database"}, "values": {"refractive_index_at_long_wavelengths": 4.4, "electronic_permittivity": 19.4, "refractive_index_at_589_nm": 6.35, "refractive_index_at_589_nm_by_polarisation": {"along a": 6.48, "along b": 5.97, "along c": 6.62}, "birefringence_at_long_wavelengths": 0.036, "birefringence_at_589_nm": 0.641, "abbe_number": null, "onset_of_direct_absorption_at_1_per_μm_eV": 1.2, "onset_above_band_gap_eV": 0.32, "onset_of_direct_absorption_at_10_per_μm_eV": 1.66, "direct_absorption_at_589_nm_per_μm": 44, "efficiency_of_an_ideal_solar_cell_0.5_μm_thick_by_direct_absorption_percent": 23.0}, "ground_state": {"method": "r²SCAN+rVV10", "program": "dft", "energy_above_hull_meV_per_atom": 37, "magnetic_order": "none"}, "notes_on_the_results": {"notes": ["Spin–orbit coupling takes much of HSE06's gap, so this spectrum, which lacks it, may be far from the real one.", "Every transition is moved up by 0.16 eV, which makes the least direct gap 0.89 eV, as in HSE06. That is also its band gap, to within 0.02 eV.", "The transition across r²SCAN+rVV10's least direct gap, at the zone-boundary point k = (0.5, 0.5, 0), is weak: its Kane energy 2|p|²/m is 0.33 eV, as a mean over polarisations (0.55 along a, 0.44 along b and 0.00 along c). The first transition at that point whose mean Kane energy is 1 eV or more lies 0.80 eV higher.", "Direct absorption that is under 1 per μm, but can still matter in a thick piece, begins at the least direct gap of 0.89 eV.", "The polarisations' onsets lie close together: their spread, from where one reaches 1 per μm to where all do, is 0.04 eV.", "Up to 8 eV, the mean ε₂, smoothed by 0.1 eV, has peaks of 47 at 2.6 eV and 4.2 at 7.6 eV.", "Light of 589 nm lies above the direct gap, so the index there is the real part of a complex one, which we haven't tested and which can change fast with the wavelength. The mean index doesn't rise from 656 nm to 486, where it is 6.31 and 5.65, so it has no Abbe number.", "Sunlight (AM1.5G) offers 52.1 mA/cm² above the band gap of 0.87 eV, of which a film 500 nm thick on a mirror, with no reflection at its front, absorbs 42.7. With only the radiative loss of a perfect absorber with that gap, a film's efficiency would be 23.0%.", "Spin–orbit coupling, which is left out, narrows the least direct gap by 0.68 eV, and may move the onsets by as much. A solar cell's efficiency could be far from this one.", "Spin–orbit coupling may invert these bands, which would make this spectrum's edge false."]}, "run_times": {"this_property": ["HSE06 single point with band energies (6 atoms, 72 k-points, bands at 4 k-points): 10 s on 16 vCPUs (Intel Xeon).", "r²SCAN+rVV10 single point with independent-particle optics (6 atoms, 200 k-points, 100-point k-mesh for the optics, 74 bands, k·p interpolation between the k-points): 48 s on 4 vCPUs (Intel Xeon).", "r²SCAN+rVV10 single point with independent-particle optics (6 atoms, 200 k-points, 1 k-point for the optics, 11 empty bands): 26 s on 4 vCPUs (Intel Xeon).", "Together these used 7.6 vCPU-minutes."]}}